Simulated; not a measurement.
{"formula": "Pa2Se4I", "space_group": "Ima2", "property": "band gap", "method": {"name": "HSE06, without phonons or spin–orbit coupling", "program": "dft", "known_error": "We have no test on such magnets, and in our tests on four magnetic dioxides of actinides HSE06 missed the measured gap by 0.3 eV on average."}, "notes": ["The least direct gap is taken within one spin.", "HSE06's band edges were sought on its k-mesh, at points where the ground state's bands lie at or near their edges, and where its own levels pointed to a narrower gap. So a place that symmetry doesn't fix is usually taken from those bands, and is only rough.", "HSE06 with spin–orbit coupling isn't set up here for magnets.", "Spin–orbit coupling, which is left out, splits a partly filled f shell, and may change this gap markedly.", "Coordinates of k are in the reciprocal axes of the conventional cell.", "The remaining notes are on the crystal's structure and ground state.", "Few compounds of Pa have been made, so a missing competing phase is likelier than usual.", "A partly filled 5f shell has several states in r²SCAN, and a calculation can end in one that is up to 0.1 eV per atom above the lowest, with another gap and another ranking of the magnetic orders.", "r²SCAN puts the filled 5f levels of protactinium too high and the empty ones too low, which can close a gap, and then makes its magnetic order unreliable.", "r²SCAN+rVV10 can give a metal moments that are too large, or that the real one lacks, and can choose the wrong order."], "caution": "The crystal's structure or ground state is in some doubt; see the notes after the results.", "values": {"band_gap_eV": 1.33, "gap_type": "indirect, but nearly direct", "valence_top_at": "zone-boundary point k = (0, 1, 0)", "conduction_bottom_at": "Γ", "least_direct_gap_eV": 1.35, "least_direct_gap_at": "near k = (0, 0, 0.5)", "band_gap_with_spin_orbit_eV": null, "sizes_of_the_largest_moments_within_atomic_spheres_μB": {"Pa": 0.93}}, "structure": {"cell": {"a": 8.104, "b": 14.228, "c": 7.132}, "sites": [["Pa", "4a", 0, 0, 0], ["Pa", "4b", 0.25, 0.1957, 0.4129], ["Se", "4b", 0.25, 0.0028, 0.2862], ["Se", "4b", 0.25, 0.1095, 0.772], ["Se", "8c", 0.0161, 0.1986, 0.1301], ["I", "4b", 0.25, 0.6205, 0.2631]], "relaxed_in": "r²SCAN+rVV10", "starting_structure": "a calculated one from the Alexandria database"}, "ground_state": {"method": "r²SCAN+rVV10", "program": "dft", "energy_above_hull_meV_per_atom": 42, "band_gap_eV": 0.0, "band_gap_with_spin_orbit_eV": 0.0, "magnetic_order": "ferromagnetic", "kind_of_order_is_decided_in_this_method": false}, "notes_on_the_results": {"notes": ["Both edges belong to the majority spin.", "The structure was relaxed as a metal's, since r²SCAN+rVV10 leaves it no gap.", "The remaining notes are on the crystal's structure and ground state.", "The ground state's moments on protactinium are the spins alone, without the orbital moments that spin–orbit coupling brings. The real moments on protactinium, and their order, may be quite different, or they may vanish.", "The magnetic order is undecided, since the lowest states are too close to rank with confidence.", "Spin–orbit coupling takes the ground state's density of states at the Fermi level from 0.28 to 0.48 per eV per atom."]}, "run_times": {"this_property": ["HSE06 single point with band energies, 2 runs (14 atoms, 48 k-points, bands at 5 k-points, spin-polarised): 43 to 49 min each on 16 vCPUs (Intel Xeon).", "HSE06 single point with band energies (14 atoms, 48 k-points, bands at 5 k-points, spin-polarised): 16 min on 32 vCPUs (Intel Xeon).", "PBEsol+U single point, 3 runs (14 atoms, 9 k-points, spin-polarised): 56 s to 7.7 min each on 4 vCPUs (Intel Xeon), summing to 13 min.", "PBEsol+U search for the lowest filling of the orbitals (14 atoms, 9 k-points, spin-polarised, light settings): 6.7 min on 4 vCPUs (Intel Xeon).", "Together these used 34 vCPU-hours."]}}